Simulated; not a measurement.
{"formula": "Y2FeNi3Ge4", "space_group": "P-4m2", "property": "magnetic moments under pressure", "method": {"name": "r²SCAN, from cells of slightly less and more volume with the shape and atoms relaxed, at 0 K", "program": "dft", "known_error": "In our tests of r²SCAN on three strongly magnetic metals, the net moment's fall with pressure was within 12% of the measured one in two of them, but three times too small in YFe₂, and in 29 crystals whose d ln m/d ln V was 1 or more, another meta-GGA found no magnetic order in half, and typically differed by a factor of two in the rest."}, "notes": ["The remaining notes are on the crystal's structure and ground state.", "r²SCAN puts the magnetic metals Cr, Fe and Co too low in energy beside many of their compounds, so one that has been made can seem unstable, most of all where that element is among its competing phases.", "r²SCAN can give a metal moments that are too large, or that the real one lacks, and can choose the wrong order."], "structure": {"cell": {"a": 4.037, "c": 9.815}, "sites": [["Y", "2g", 0, 0.5, 0.253], ["Fe", "1a", 0, 0, 0], ["Ni", "1b", 0.5, 0.5, 0], ["Ni", "2g", 0, 0.5, 0.6243], ["Ge", "1c", 0.5, 0.5, 0.5], ["Ge", "1d", 0, 0, 0.5], ["Ge", "2g", 0, 0.5, 0.8641]], "relaxed_in": "r²SCAN", "starting_structure": "a calculated one from the Alexandria database"}, "values": {"log_moment_slope_with_log_volume": 0.87, "hydrostatic_bulk_modulus_GPa": 126}, "ground_state": {"method": "r²SCAN", "program": "dft", "energy_above_hull_meV_per_atom": 20, "magnetic_order": "antiferromagnetic"}, "notes_on_the_results": {"notes": ["With 2% less and more volume (steps of 0.02 in ln V), and the shape and atoms relaxed, in the same magnetic order, the pressure changes by +2.64 and −2.41 GPa, which is a bulk modulus of 126 GPa. Each 1% of volume changes a by 0.35% and c by 0.30%.", "The integral of the spin density's size, which is 0.34 μB per atom, changes by −1.82% when squeezed and by +1.67% when stretched, so d ln m/d ln V is 0.87."]}, "run_times": {"this_property": ["r²SCAN relaxation in a fixed cell, 5 runs (20 atoms, 294 k-points, spin-polarised): from 54 s (1 step) to 2.1 min (4 steps) on 16 vCPUs (AMD EPYC), summing to 7.0 min."]}}